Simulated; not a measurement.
{"formula": "Dy2PtAl6Si4", "space_group": "R-3m", "property": "optical response and colour of a metal", "method": {"name": "r²SCAN", "program": "our DFT code", "known_error": "In our tests on 21 metals, its reflectance near 633 nm missed the measured one by 4 percentage points in the median, but by 19 to 28 in copper, TiN and AuAl₂, and in an earlier test by 38 in VN."}, "notes": ["The spectrum is that of independent particles, without local fields or spin–orbit coupling. The free electrons' damping isn't calculated, but taken as 0.1 eV. The transitions between bands are smeared by 0.1 eV, and their lifetimes, which would smooth peaks and dips, are left out.", "A reflectance is a flat surface's at normal incidence, and the colour is that of its mirror reflection in daylight. They and ε are means over polarisations. The film is free-standing and has that mean ε, and the sunlight is AM1.5G. The sphere is far smaller than the wavelength, and a value for a range is a mean over photon energy. The dip is the lowest clear local minimum from 390 to 750 nm, and its place is only rough.", "The 4f electrons of Dy are held in the core, so every transition from or to them is missing.", "The lowest plasmon is taken as the first energy at which ε₁ rises through zero with an ε₂ under 2, or under 5 if that zero is sharp. The strongest peak of energy loss can lie far higher. Over 8 eV ε₁ often grazes zero, so the plasmon can be many eV wide, and another zero could have counted. Its energy hasn't been tested against measurement.", "The remaining notes are on the crystal's structure and ground state.", "Dy is calculated as trivalent, with its 4f electrons held in the core, so their moment and levels are left out. Its PAW file is pslibrary's, regenerated with an added f projector that was set by agreement with VASP.", "The ground state's values with spin–orbit coupling are our DFT code's without it, plus the changes that VASP finds in r²SCAN, since our DFT code can't add it with our PAW files that hold 4f electrons in the core."], "values": {"unscreened_plasma_energy_of_free_electrons_eV": 4.04, "least_unscreened_plasma_energy_over_polarisations_eV": 2.04, "polarisation_of_plasmon_and_onset": "across c", "lowest_plasmon_eV": 16.17, "interband_onset_eV": null, "reflectance_percent": {"450 nm": 44, "550 nm": 53, "633 nm": 54, "650 nm": 53}, "permittivity_at_633_nm": {"ε1": 7.6, "ε2": 25}, "dip_in_reflectance": {"wavelength_nm": 460, "reflectance_percent": 44}, "interband_ε2": {"0.5 eV": 15, "0.75 eV": 16, "1 eV": 21, "1.25 eV": 18, "1.5 eV": 17, "2 eV": 25, "3 eV": 17, "5 eV": 12}, "colour_CIELAB": {"L*": 78, "a*": 0, "b*": 7, "C*": 7}, "sunlight_absorbed_by_an_opaque_piece_percent": 48, "daylight_through_a_10_nm_film_percent": 22, "width_of_hyperbolic_range_eV": 0.11, "absorption_of_a_small_sphere_in_water_um2_per_um3": {"400 to 700 nm": 13, "700 to 1350 nm": 5.6}, "mean_interband_ε2_from_800_to_2500_nm": 18}, "structure": {"cell": {"a": 4.146, "c": 50.759}, "sites": [["Dy", "6c", 0, 0, 0.4337], ["Pt", "3a", 0, 0, 0], ["Al", "6c", 0, 0, 0.0497], ["Al", "6c", 0, 0, 0.1849], ["Al", "6c", 0, 0, 0.3182], ["Si", "6c", 0, 0, 0.135], ["Si", "6c", 0, 0, 0.2662]], "relaxed_in": "r²SCAN", "starting_structure": "a measured one from the Crystallography Open Database"}, "ground_state": {"method": "r²SCAN", "program": "our DFT code", "energy_above_hull_meV_per_atom": 0, "magnetic_order_without_4f_moments": "none"}, "notes_on_the_results": {"notes": ["The free electrons' plasma energy is 4.04 eV (4.7 across c and 2.0 along c). The plasmon is given for light polarised across c, where the crystal conducts best. That polarisation's ε₁ first rises through zero at 1.22 eV, but with an ε₂ of 17 that is too damped to count as a plasmon. The lowest zero that is sharp, or has little loss, is the plasmon at 16.17 eV.", "Up to 8 eV, the mean ε₂ of the transitions between bands has local peaks of 22 at 1.1 eV, 25 at 2.0 eV, 18 at 3.0 eV and 16 at 4.2 eV. For light polarised across c, the ε₂ of the transitions between bands is already over 1 at 0.3 eV, the lowest energy that is looked at, so no onset is given. A clear window, in which it stays under 1 just above the plasmon, is looked for only where the plasmon lies under 5 eV.", "At 633 nm, depending on the polarisation, it reflects 55% across c and 51% along c, a contrast of 4 points.", "Between 0.5 and 5 eV, a small sphere of it in water absorbs with its most prominent peak at 1.32 eV, where its cross-section for each volume is 6.7 μm² per μm³ and ε is 2.4 + 15i for the polarisation that absorbs most. By 5 eV that cross-section has risen further, to 43. The sphere's plasmon needs ε₁ near −3.5 and a small ε₂.", "From 0.44 eV to 0.55 eV the crystal is hyperbolic: ε₁ is negative for one polarisation and positive for another, and in both larger in size than ε₂. The loss matters least at 0.48 eV, where ε is −69 + 32i across c and 22 + 19i along c. Its lower end is set by the positive ε₁, and just beyond it ε is 17 + 17i along c. Its upper end is set by the positive ε₁, and just beyond it ε is 23 + 24i along c."]}, "run_times": {"this_property": ["Our DFT code, r²SCAN single point with independent-particle optics (13 atoms, 242 k-points, 88 empty bands): 18 min on 4 vCPUs (AMD EPYC)."]}}